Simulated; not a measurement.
{"formula": "Bi3GaS6", "space_group": "Cmc2_1", "property": "point defect", "of": {"defect": "S vacancy", "site": ["S", "8b", 0.1608, 0.028, 0.2877]}, "method": {"name": "r²SCAN+rVV10 supercell at one k-point, searched from several starting structures in PBEsol, corrected for its size, and set against HSE06's band edges", "program": "VASP 6.6.1, with our DFT code for the band edges and the permittivity, and pydefect 0.10.1 for the correction", "known_error": "Seven anion vacancies' levels were 0.6 eV from measured ones on average; formation energies were 0.5 eV off for Schottky and Frenkel pairs, nearly all in halides, and a like calculation of neutral oxygen vacancies was 0.8 eV off."}, "notes": ["The remaining notes are on the crystal's structure and ground state.", "Without spin–orbit coupling, the gap in r²SCAN+rVV10 of a compound of Pb, Bi or Po can be far wider than the real one, as it is in PbTe and Bi₂Te₃.", "With spin–orbit coupling a gap in r²SCAN+rVV10 is usually too narrow, so it needn't be nearer the real one than the gap without."], "caution": "Some of these results are doubtful; see the notes after them.", "values": {"host_band_gap_eV": 2.14, "stable_charges": [2, 0], "further_charges_may_be_stable": true, "transition_levels": [{"charges": "+2/0", "above_valence_band_eV": 1.59, "below_conduction_band_eV": 0.56}], "formation_energy_with_fermi_level_at_valence_band_top_eV": {"+2": -1.96, "0": 1.22}, "formation_energy_with_fermi_level_in_mid_gap_eV": 0.18, "growth_for_these_energies": {"favours_the_defect": "most", "chemical_potentials_from_elements_at_0_K_eV": {"S": -0.38}, "in_equilibrium_with": ["the phases into which the crystal would decompose, in its place", "solid Bi₂S₃ from the Materials Project", "solid Ga₂S₃ from the Materials Project", "solid BiGa₂S₄ from the Materials Project"]}, "opposite_growth": {"chemical_potentials_from_elements_at_0_K_eV": {"S": 0.0}, "in_equilibrium_with": ["the phases into which the crystal would decompose, in its place", "elemental S"], "adds_to_formation_energy_eV": 0.38}}, "structure": {"cell": {"a": 10.984, "b": 13.597, "c": 6.538}, "sites": [["Bi", "4a", 0, 0.1019, 0], ["Bi", "8b", 0.1861, 0.3959, 0.0706], ["Ga", "4a", 0, 0.3022, 0.6146], ["S", "4a", 0, 0.2798, 0.2744], ["S", "4a", 0, 0.4553, 0.7572], ["S", "8b", 0.1608, 0.028, 0.2877], ["S", "8b", 0.1639, 0.2353, 0.7826]], "relaxed_in": "r²SCAN+rVV10", "starting_structure": "a calculated one from the Alexandria database"}, "ground_state": {"method": "r²SCAN+rVV10", "program": "our DFT code", "energy_above_hull_meV_per_atom": 34, "magnetic_order": "none"}, "notes_on_the_results": {"notes": ["Charges from +2 to 0 were calculated, in a supercell of 60 atoms whose images lie 10.9 Å apart. There, at one mean-value k-point, away from Γ, VASP relaxed nine defect structures with PBEsol, and then, with r²SCAN+rVV10, the best at each charge that the defect held. A relaxation stops, often at its first step in the second functional, once it is predicted to gain under 4 meV more in the first or 8 meV in the second, and that gain is counted. One that runs out of steps may have up to 50 meV left. The size correction (after Kumagai and Oba) uses a static permittivity of 40 to 90 by axis. Of three sites it is on the one that is lowest at a charge of +2, by 0.81 and 0.84 eV in PBEsol. Its other charges were started only there, and on another site its levels may differ. Of the four sites that S has, only three were calculated.", "Aligned by the mean electrostatic potential, HSE06's valence-band top lies 0.29 eV below r²SCAN+rVV10's, and its conduction-band bottom 0.14 eV above r²SCAN+rVV10's, whose gap is 1.71 eV with the supercell's settings. These values leave out spin–orbit coupling, which narrows the ground state's gap by 0.51 eV. Unless it is said below, a deep level stays put while those edges move, so its depth changes by that edge's shift.", "The level (+2/0) takes more than one electron at once (negative U), and there the charge +1 lies 0.55 eV higher by a hydrogen-like estimate.", "At a charge of +2, its 4 nearest Bi (at first 2.71 to 2.86 Å away) move about 0.3 Å outwards. At a charge of 0, its 4 nearest Bi (at first 2.71 to 2.86 Å away) move by up to 0.4 Å outwards and 0.3 Å inwards.", "These energies put the crystal 34 meV per atom above its competing phases of other formulas, so it is taken as level with them, which narrows the chemical potentials' range or fixes them.", "No run was made at a negative charge, since the search stops where PBEsol shows no level of the defect's own for more electrons, so such a state isn't ruled out.", "A separate search, for the crystal's doping limits, found this defect lower, with a formation energy at the valence-band top of 3.16 eV at a charge of −1 and 4.61 eV at −2, though perhaps on another site. So a stable charge or a level may be missing or wrong here.", "With the Fermi level less than 0.98 eV above the valence-band top its energy is below zero, so it would form until it had pushed the Fermi level back."]}, "run_times": {"this_property": ["Our DFT code, r²SCAN single point, 2 runs (20 atoms): 16 s (24 k-points) and 53 s (90 k-points) on 4 vCPUs (AMD EPYC).", "Our DFT code, r²SCAN single point with band energies, 2 runs (20 atoms, 24 k-points): 20 s (bands at 36 k-points) and 21 s (bands at 50 k-points) on 16 vCPUs (AMD EPYC).", "Our DFT code, r²SCAN single point with band energies (20 atoms, 24 k-points, bands at 7 k-points): 23 s on 4 vCPUs (AMD EPYC).", "Our DFT code, HSE06 single point with band energies (20 atoms, 36 k-points, bands at 6 k-points): 2.6 min on 32 vCPUs (Intel Xeon).", "Our DFT code, r²SCAN single point with band energies (20 atoms, 54 k-points, bands at 4 k-points): 37 s on 4 vCPUs (Intel Xeon).", "Our DFT code, r²SCAN DFPT Γ-point phonons, permittivity and Born charges with their ground state (20 atoms, 36 k-points, further k-points of its own for the field's response): 2.5 min on 16 vCPUs (Intel Xeon).", "Our DFT code, r²SCAN DFPT Γ-point phonons with their ground state (20 atoms, 120 k-points): 8.0 min on 16 vCPUs (Intel Xeon).", "pydefect, finite-size charge corrections, 8 runs: 3 to 5 s each on 4 vCPUs (AMD EPYC), summing to 26 s.", "Its runs, timed or not, include those on the perfect crystal, and any on an element, but not those behind its hull of competing phases."]}}